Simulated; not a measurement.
{"formula": "NiPdF6", "space_group": "R-3", "property": "a calculation that gave no result", "of": {"calculation": "a search for hops corrected by DFT", "settings": {"ion": "F", "by": "interstitial", "charge": 0, "directions": 1}}, "method": {"name": "a search for hops corrected by DFT, for the crystal as relaxed in r²SCAN+U (U = 2.4 eV on Ni)", "program": "UPET 0.3.1, and the DFT code"}, "notes": ["The remaining notes are on the crystal's structure and ground state.", "In our tests on five chlorides and bromides, the gap in r²SCAN with a U was up to 1.5 eV too narrow. We have tested no fluoride, whose gap may be several eV too narrow.", "r²SCAN+U can choose the wrong magnetic order, or give one to a crystal that really has none."], "structure": {"cell": {"a": 4.897, "c": 13.543}, "sites": [["Ni", "3a", 0, 0, 0], ["Pd", "3b", 0, 0, 0.5], ["F", "18f", -0.0077, 0.3449, 0.751]], "relaxed_in": "r²SCAN+U (U = 2.4 eV on Ni)", "starting_structure": "a calculated one from the Materials Cloud three-dimensional crystals database, as copied in the data set Massive Atomic Diversity"}, "ground_state": {"method": "r²SCAN+U", "program": "dft", "energy_above_hull_meV_per_atom": 0, "magnetic_order": "ferromagnetic"}, "notes_on_the_results": {"notes": ["No barrier is given for interstitial F in a neutral cell, since one candidate hop's saddle wasn't reached or wasn't sought, and the learned potential's rough energy halfway along it, 0.14 eV in this supercell, leaves open that this hop gives a lower path, once 0.16 eV is allowed for that energy's error. The search ran in the learned potential PET-OMat, in a supercell of 64 atoms that repeats every 9.8 Å, with the crystal's lattice held. The supercell is neutral, but its interstitial may pass charge to the crystal's bands, and a real one may be charged. As the potential relaxes it in this supercell, without DFT, the interstitial can rest in several forms. Form A is a pair of F atoms 1.87 Å apart that share one F site. Form B, which is 0.03 eV higher, is a pair of F atoms 1.88 Å apart that share one F site. Form C, which is 0.10 eV higher, is a pair of F atoms 1.91 Å apart that share one F site. Form D, which is 0.14 eV higher, is at (0.16, 0.04, 0.26), with 1 Ni at 2.39 Å, 2 Pd at 2.78 to 3.18 Å, 2 F at 1.92 to 2.00 Å and 4 more F at 2.43 to 2.65 Å. In r²SCAN+U, form D is the lowest, and form C is as low, form B is 0.08 eV higher and form A is 0.09 eV higher. Energies are counted from the interstitial's lowest form, and the potential's values, in the same supercell, are in brackets. Those values, all of the potential's other figures below and the lengths of the hops come from structures that the potential relaxed and DFT didn't. The potential's figures are counted from its own lowest form, which it puts 0.14 eV below the one that is lowest in r²SCAN+U. The interstitial's hop calculated in r²SCAN+U is one from form B to form B, in which 3 atoms move together, by 2.00, 0.85 and 0.85 Å, with its saddle at 0.35 eV (0.27). The potential's own energies, on structures that it relaxed and DFT didn't, give 0.27 eV in this supercell. Taken as they stand, DFT's give a path in the ab plane at 0.35 eV. That figure is at best an upper limit, and doesn't count as a value. The path also needs 1 other kind of hop, with a lower saddle, which only the potential calculated. For such a defect a potential can be much farther from DFT than for a simple ion in a salt. In the supercell the potential has 0.27 eV for the saddle that limits its own easiest path, and on the same structures, with no atom moved, a second potential, MACE-MPA-0, has 0.14 eV."]}, "run_times": {"this_calculation": ["The learned potential PET-OMat, relaxations and nudged elastic bands for an interstitial's hops, then single points of the smaller cell in MACE-MPA-0 (65 atoms, at least 23 paths, minima and saddles relaxed again with 257 atoms): 49 min on 16 vCPUs (Intel Xeon).", "The learned potential PET-OMat, finite-difference Hessian to precondition DFT's steps, 5 runs (65 atoms): 41 to 50 s each on 4 vCPUs (AMD EPYC), summing to 3.9 min.", "r²SCAN+U single point, 15 runs (65 atoms, 1 k-point, spin-polarised): 34 to 58 s each on 4 vCPUs (AMD EPYC), summing to 11 min.", "Together these used 14 vCPU-hours."]}}